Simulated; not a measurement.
{"formula": "La2RhGa7", "space_group": "P-4m2", "property": "orbital make-up of the electronic states", "method": {"name": "r²SCAN, with Löwdin's projections of the states", "program": "our DFT code", "known_error": "In our tests on 61 crystals, our DFT code and VASP agreed within 0.05 eV on a centre and 1 point on a share nine times in ten, but another choice of orbitals often changes a share by 10 to 60% of itself, and typically moves a centre by 0.1 eV, or by 0.3 for an early metal's d and 0.7 for a metal's p."}, "notes": ["Our DFT code projects the states on free atoms' orbitals, made orthogonal by Löwdin's method, and our own script averages over energy, so counts and shares are approximate.", "A shell's centre is the mean energy of the middle 80% of its filled states, over all its element's atoms, and its marks are the means around their 10% and 90% points. Its count includes its share of the bonds, so a formally empty shell has one too.", "Energies are from the Fermi level, and states are counted down to −12 eV, or −17 for La 5d, Ga 4s and Ga 4p. A shell may have gaps between its marks, so its centre is a mean and needn't be a level. Weight in a distant band can pull a mark far out, and the centre too.", "Densities of states are of both spins, and are converged to about 5%, except beside narrow peaks and in dips. Those at the Fermi level are averaged over about 0.1 eV, so beside a steep edge they take in its tail.", "The rest of the states lies in shells that aren't named, such as most elements' outer s, or in no orbital, as between the atoms. Most metals' empty p shells aren't projected on, so their neighbours' counts and shares take in part of that weight.", "The d shell of La is wide enough to take in part of the neighbours' states, so its weight in the filled states and at the Fermi level can be too high.", "The f shell of La is empty in the free atom, so its count is mixed in from other states, and its weight in the filled states and at the Fermi level depends much on the projection."], "values": {"filled_shells": {"La 5d": {"electrons_per_atom": 2.1, "centre_eV": -2.52, "lower_mark_eV": -7.4, "upper_mark_eV": -0.4}, "La 4f": {"electrons_per_atom": 0.2, "centre_eV": -1.63, "lower_mark_eV": -4.8, "upper_mark_eV": -0.2}, "Rh 4d": {"electrons_per_atom": 8.4, "centre_eV": -2.14, "lower_mark_eV": -3.7, "upper_mark_eV": -0.7}, "Ga 4s": {"electrons_per_atom": 1.0, "centre_eV": -6.98, "lower_mark_eV": -9.9, "upper_mark_eV": -2.7}, "Ga 4p": {"electrons_per_atom": 2.1, "centre_eV": -3.52, "lower_mark_eV": -8.2, "upper_mark_eV": -0.9}}, "states_at_the_fermi_level_per_eV_per_atom": 0.35, "mean_states_per_eV_per_atom_in_ranges_from_the_fermi_level": {"−1.5 to 0 eV": 0.48, "−0.3 to 0 eV": 0.42, "0 to 0.3 eV": 0.37, "0 to 1.5 eV": 0.45}, "shares_at_the_fermi_level_percent": {"Ga 4p": 38, "La 5d": 28, "Rh 4d": 18, "Ga 4s": 7, "La 4f": 5, "the rest": 4}, "states_at_the_fermi_level_per_eV_per_atom_of_its_element": {"La 5d": 0.49, "La 4f": 0.084, "Rh 4d": 0.65, "Ga 4s": 0.036, "Ga 4p": 0.19}}, "structure": {"cell": {"a": 4.317, "c": 10.582}, "sites": [["La", "2g", 0, 0.5, 0.2469], ["Rh", "1a", 0, 0, 0], ["Ga", "1b", 0.5, 0.5, 0], ["Ga", "1c", 0.5, 0.5, 0.5], ["Ga", "1d", 0, 0, 0.5], ["Ga", "2g", 0, 0.5, 0.6366], ["Ga", "2g", 0, 0.5, 0.8757]], "relaxed_in": "r²SCAN", "starting_structure": "a calculated one from the Alexandria database"}, "ground_state": {"method": "r²SCAN", "program": "our DFT code", "energy_above_hull_meV_per_atom": 62, "magnetic_order": "none"}, "notes_on_the_results": {"notes": ["Within 1.5 eV of the Fermi level the density of states, per eV and atom and averaged over about 0.1 eV, is highest (0.79) at the upper end of that range. Within 1.5 eV of the Fermi level it is lowest (0.14) at +0.60 eV."]}, "run_times": {"this_property": ["Our DFT code, r²SCAN single point with density of states (10 atoms, 256 k-points, 1,575-point k-mesh for the density of states): 33 s on 16 vCPUs (Intel Xeon)."]}}